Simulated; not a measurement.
{"formula": "C", "space_group": "Fd-3m", "property": "thermal expansion", "method": {"name": "the quasi-harmonic approximation to first order (Grüneisen's relation), by finite displacements in r²SCAN", "program": "The DFT code for the forces and stresses, with our own scripts for the phonons and their sums", "known_error": "In our test of r²SCAN on 31 insulators without moments, mostly simple and all bonded in three dimensions, the mean coefficient near 300 K was typically 9% from the measured one, and nine in ten were within 20%."}, "notes": ["The phonons are frozen waves at 5 special wavevectors, in supercells of up to 8 atoms, with the crystal pulled and pushed by up to 0.8%.", "The modes and the stiffness are kept as at 0 K, so above 300 K a real crystal's coefficient usually rises further than these do.", "The full quasi-harmonic approximation, which lets the crystal soften as it swells, tends to overshoot in insulators. Here it takes each frequency as a straight line in the strain, which raised its value by 1 to 8% in our test on seven cubic crystals.", "In our test, a finer set of wavevectors typically moved the Grüneisen parameter of a group of modes by under 0.1, but by up to 0.4, and its mean frequency by up to 6%.", "Left out are defects, melting and other changes of phase, and any anharmonicity beyond the modes' shift with strain.", "A mean coefficient is over the directions, and at one temperature unless a range is named. The bulk moduli are Reuss's bound. Those at 0 and 300 K are the static lattice's at those temperatures' volumes, so they have only the softening that comes from swelling. The modes are grouped by frequency, and their Grüneisen parameters are weighted by heat capacity. Those, the thermal pressures and any compliances are at the volume of 0 K with zero-point motion, and the mean coefficient is the thermal pressure over three times the modulus there.", "The remaining notes are on the crystal's structure and ground state.", "A real form can lie above another if it is made at high pressure or temperature. DFT can also misrank two forms, as r²SCAN puts rutile above anatase, and hcp Co above bcc.", "The gap in r²SCAN is typically 20 to 30% too narrow, by our tests."], "caution": "Some of these results are doubtful; see the notes after them.", "values": {"mean_linear_expansion_at_300_K_1e-6_per_K": 1.1, "mean_linear_expansion_by_temperature_1e-6_per_K": {"100 K": null, "200 K": 0.3, "300 K": 1.1, "400 K": 1.9, "500 K": 2.7, "700 K": 3.6, "1000 K": 4.3, "1300 K": 4.6}, "mean_linear_expansion_from_300_to_1000_K_1e-6_per_K": 3.2, "fully_quasi_harmonic_expansion_at_300_K_1e-6_per_K": 1.1, "mean_gruneisen_parameter_at_300_K": 0.81, "mean_frequency_by_third_of_the_modes_cm-1": {"lowest": 670, "middle": 1031, "highest": 1233}, "gruneisen_parameter_by_third_of_the_modes": {"lowest": 0.7, "middle": 1.0, "highest": 1.0}, "part_of_mean_expansion_by_third_of_the_modes_1e-6_per_K": {"lowest": 0.6, "middle": 0.4, "highest": 0.2}, "thermal_pressure_at_300_K_MPa_per_K": 1.4, "zero_point_swelling_percent_of_volume": 1.14, "volume_at_300_K_Å3_per_atom": 5.71, "density_at_300_K_g_per_cm3": 3.49, "static_bulk_modulus_GPa": 451, "bulk_modulus_at_0_K_GPa": 436, "bulk_modulus_at_300_K_GPa": 436, "heat_capacity_at_constant_pressure_at_300_K_J_per_K_mol_atoms": 6.1, "specific_heat_at_300_K_J_per_g_K": 0.511}, "measured": ["The measured bulk modulus is 441.8 GPa, by GHz ultrasonic interferometry, on a single crystal (quoted by Liu et al., Scientific Reports, 2017).", "The measured heat capacity is 6.14 J/(K·mol of atoms), at 298 K (assessed by Robie and Hemingway, U.S. Geological Survey Bulletin 2131, 1995).", "The measured linear thermal expansion is 1 × 10⁻⁶/K, at 293 K, from a compilation of the literature, on gem-quality diamond (assessed by Corruccini and Gniewek, NBS Monograph 29, 1961).", "Measured: Grüneisen parameter 1.1 (diamond, 298 K, from expansion).", "Measured: bulk modulus 442 GPa (cubic, 298 K).", "Measured: bulk modulus 443 GPa (diamond, polycrystal, CVD diamond).", "Measured: density 3.5 g/cm³ (diamond, 300 K).", "Measured: density 3.52 g/cm³ (diamond, 300 K).", "Measured: density 3.51 g/cm³ (diamond, 298 K, type I).", "Measured: heat capacity 6.1 J/(mol K) (diamond, 298.15 K).", "Measured: heat capacity 6.13 J/(mol K) (diamond, 298 K).", "Measured: heat capacity 6.183 J/(mol K) (300 K, handbook value).", "Measured: linear thermal expansion coefficient 1 10⁻⁶/K (diamond, 298 K).", "Measured: linear thermal expansion coefficient 1 10⁻⁶/K (diamond, below 500 C).", "Measured: volume 5.67 Å³/atom (323 K, diffraction).", "Measured: volume 5.67 Å³/atom (diffraction)."], "structure": {"origin_choice": 2, "cell": {"a": 3.56}, "sites": [["C", "8a", 0.125, 0.125, 0.125]], "relaxed_in": "r²SCAN", "starting_structure": "a measured one from the Crystallography Open Database"}, "ground_state": {"method": "r²SCAN", "program": "dft", "energy_above_hull_meV_per_atom": 113, "magnetic_order": "none"}, "notes_on_the_results": {"notes": ["The wavevectors were chosen by the learned potentials PET-OMAD and PET-MAD, which give 1.5 and 1.3 × 10⁻⁶/K for the mean coefficient, on structures that the potentials relaxed and DFT didn't. In our tests such a set typically missed a denser one's mean coefficient by 1%, and one time in ten by 4%.", "At 100 K these wavevectors give a mean coefficient of 0.0 × 10⁻⁶/K, which may be far off and isn't counted as a result, since they stand poorly for the lowest modes.", "No mode at these wavevectors has a negative Grüneisen parameter.", "In DFT the crystal passes our test of stability at the wavevectors that give these numbers, near the volume that zero-point motion gives it. It is stable throughout the zone in the learned potentials PET-OMAD, PET-MAD and PET-OMat, on structures that the potentials relaxed and DFT didn't.", "A separate calculation of its harmonic spectrum, by frozen waves, found no imaginary mode at its own wavevectors.", "The remaining notes are on the crystal's structure and ground state.", "Another structure of this formula, a measured one (COD 1200018) in space group R-3m, whose strongest bonds, judged by their lengths, form layers, lies 113 meV per atom below the crystal."]}, "run_times": {"this_property": ["The learned potential PET-OMAD, relaxation, and quasi-harmonic phonons in supercells (2-atom unit cell): 36 s on 4 vCPUs (AMD EPYC).", "The learned potential PET-MAD, relaxation, and quasi-harmonic phonons in supercells (2-atom unit cell): 50 s on 4 vCPUs (AMD EPYC).", "The learned potential PET-OMat, relaxation, and quasi-harmonic phonons in supercells (2-atom unit cell): 42 s on 4 vCPUs (AMD EPYC).", "r²SCAN single point, 18 runs: from 1 s (2 atoms, 12×12×12 k-mesh) to 25 s (8 atoms, 216 k-points) on 4 vCPUs (Intel Xeon), summing to 3.1 min.", "Together these used 21 vCPU-minutes."]}}